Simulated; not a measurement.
{"formula": "Mg5PdAg2", "space_group": "Pbam", "property": "orbital make-up of the electronic states", "method": {"name": "r²SCAN, with Löwdin's projections of the states", "program": "our DFT code", "known_error": "In our tests on 61 crystals, our DFT code and VASP agreed within 0.05 eV on a centre and 1 point on a share nine times in ten, but another choice of orbitals often changes a share by 10 to 60% of itself, and typically moves a centre by 0.1 eV, or by 0.3 for an early metal's d and 0.7 for a metal's p."}, "notes": ["Our DFT code projects the states on free atoms' orbitals, made orthogonal by Löwdin's method, and our own script averages over energy, so counts and shares are approximate.", "A shell's centre is the mean energy of the middle 80% of its filled states, over all its element's atoms, and its marks are the means around their 10% and 90% points. Its count includes its share of the bonds, so a formally empty shell has one too.", "Energies are from the Fermi level, and states are counted down to −12 eV. A shell may have gaps between its marks, so its centre is a mean and needn't be a level. Weight in a distant band can pull a mark far out, and the centre too.", "Densities of states are of both spins, and are converged to about 5%, except beside narrow peaks and in dips. Those at the Fermi level are averaged over about 0.1 eV, so beside a steep edge they take in its tail."], "caution": "Some of these results are doubtful; see the notes after them.", "values": {"filled_shells": {"Pd 4d": {"electrons_per_atom": 9.7, "centre_eV": -3.2, "lower_mark_eV": -4.0, "upper_mark_eV": -2.3}, "Ag 4d": {"electrons_per_atom": 9.9, "centre_eV": -5.45, "lower_mark_eV": -5.8, "upper_mark_eV": -4.8}}, "states_at_the_fermi_level_per_eV_per_atom": 0.32, "mean_states_per_eV_per_atom_in_ranges_from_the_fermi_level": {"−1.5 to 0 eV": 0.32, "−0.3 to 0 eV": 0.32, "0 to 0.3 eV": 0.3, "0 to 1.5 eV": 0.28}, "shares_at_the_fermi_level_percent": {"Pd 4d": 5, "Ag 4d": 2, "the rest": 93}, "states_at_the_fermi_level_per_eV_per_atom_of_its_element": {"Pd 4d": 0.13, "Ag 4d": 0.026}}, "structure": {"cell": {"a": 5.762, "b": 11.205, "c": 4.547}, "sites": [["Mg", "2a", 0, 0, 0], ["Mg", "4g", 0.1151, 0.2679, 0], ["Mg", "4h", 0.1652, 0.6082, 0.5], ["Pd", "2c", 0, 0.5, 0], ["Ag", "4h", 0.1574, 0.8683, 0.5]], "relaxed_in": "r²SCAN", "starting_structure": "a calculated one from the Alexandria database"}, "ground_state": {"method": "r²SCAN", "program": "our DFT code", "energy_above_hull_meV_per_atom": 26, "magnetic_order": "none"}, "notes_on_the_results": {"notes": ["Within 1.5 eV of the Fermi level the density of states, per eV and atom and averaged over about 0.1 eV, is highest (0.38) at −1.25 eV. Within 1.5 eV of the Fermi level it is lowest (0.26) at +0.70 eV.", "The rest of the states lies in shells that aren't named, such as most elements' outer s, or in no orbital, as between the atoms. At the Fermi level it is so large that the named shells are a poor description. Most metals' empty p shells aren't projected on, so their neighbours' counts and shares take in part of that weight."]}, "run_times": {"this_property": ["Our DFT code, r²SCAN single point with density of states (16 atoms, 192 k-points, 1,080-point k-mesh for the density of states): 59 s on 16 vCPUs (AMD EPYC)."]}}